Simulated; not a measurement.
{"formula": "ZrAl2B28", "space_group": "P1", "property": "relaxed structure and formation energy", "method": {"name": "r²SCAN", "program": "dft", "known_error": "On alloys and other crystals with few anions or none in our tests, it missed measured formation enthalpies by 0.05 eV per atom and volumes by 1.5% on average. Its competing phases and elements may have used any of our builds. Put on one zero, their energies agreed within 0.13 meV per atom in nine of ten, but about one magnetic run in fifty ended in another state."}, "notes": ["A learned potential took the relaxation's first steps, and DFT finished it. No distortion of lower symmetry was looked for, except any that an order of spins or orbitals brings, so the crystal may be unstable against one.", "The hull is built from a list of measured and predicted phases of these elements, in the same method. Most of those were relaxed by a learned potential and then loosely by DFT, which in a few left the potential's cell as it was.", "In our tests the cohesive energies of 22 transition metals missed by 0.4 eV per atom on average, and a compound carries its elements' errors in proportion.", "A label such as Zr1 counts that element's sites, in the structure's order.", "The formation energy is relative to ω-Zr (lower in r²SCAN than its usual form), fcc Al and α-rhombohedral B.", "In an intermetallic compound, boride, carbide or silicide of a transition metal, the gap in r²SCAN can be too wide as well as too narrow."], "caution": "Some of these results are doubtful; see the notes after them.", "values": {"formation_energy_eV_per_atom": -0.126, "energy_above_hull_meV_per_atom": 3, "cohesive_energy_eV_per_atom": 6.13, "band_gap_eV": 0.25, "density_g_per_cm3": 3.05, "volume_Å3_per_atom": 7.88, "magnetic_order": "none", "dimensions_of_bonding": 3, "is_polar": true, "nearest_neighbours_Å": {"B–B": 1.71, "Al–B": 2.02, "Zr–B": 2.48}, "neighbours": {"Zr1": "18 B at 2.51 to 3.08 Å and 1 Zr at 3.27 Å [2 more B at 3.58 to 3.59 Å]", "Zr2": "18 B at 2.48 to 3.11 Å, 1 Al at 2.93 Å and 1 Zr at 3.27 Å [2 more B at 3.57 Å]", "Al1": "14 B at 2.07 to 2.64 Å [2 more B at 3.05 to 3.06 Å]", "Al2 and Al3": "12 B at 2.02 to 2.46 Å [more B from 2.74 Å]", "Al4": "18 B (2 at 2.11 to 2.14 and 16 at 2.46 to 3.08 Å, the nearest two 57° apart) and 1 Zr at 2.93 Å [2 more B at 3.33 to 3.35 Å]", "B1, B7, B11, B13, B37 and B47": "6 B at 1.74 to 1.85 Å, 1 Al at 2.38 to 2.64 Å and 1 Zr at 2.86 to 3.06 Å", "B2 and B46": "6 B at 1.76 to 1.85 Å and 2 Zr (1 at 2.51 to 2.52 and 1 at 3.11 Å)", "B3, B10, B25 and B33": "6 B at 1.75 to 1.85 Å and 2 Al at 2.23 to 2.45 Å", "B4, B9, B19, B24, B29, B31, B34, B38 and B52": "6 B at 1.72 to 1.87 Å and 1 Al at 2.23 to 2.46 Å", "B5, B17, B21 and B27": "6 B at 1.75 to 1.87 Å and 2 Zr at 2.54 to 2.86 Å", "B6, B8, B22, B35, B36, B42, B50 and B53": "6 B at 1.72 to 1.85 Å and 1 Zr at 2.56 to 2.76 Å", "B12, B16, B26 and B28": "6 B at 1.78 to 1.85 Å, 1 Zr at 2.52 to 2.64 Å and 1 Al at 2.43 to 2.71 Å", "B14 and B20": "4 B at 1.75 to 2.02 Å, 2 Al at 2.10 to 2.11 Å and 1 Zr at 2.52 Å", "B15 and B23": "4 B at 1.72 to 2.06 Å and 2 Al at 2.04 to 2.08 Å", "B18, B30, B32, B45, B49 and B55": "6 B at 1.71 to 1.86 Å", "B39 and B54": "6 B at 1.72 to 1.83 Å and 1 Al at 2.53 to 2.55 Å", "B40 and B56": "6 B at 1.74 to 1.86 Å and 1 Zr at 3.07 to 3.08 Å", "B41 and B48": "4 B (3 at 1.72 to 1.79 and 1 at 2.04 Å) and 2 Al at 2.07 to 2.14 Å", "B43": "6 B at 1.77 to 1.85 Å and 2 Al at 2.55 and 2.70 Å", "B44 and B51": "4 B at 1.72 to 2.00 Å, 1 Al at 2.02 to 2.03 Å and 1 Zr at 2.48 Å"}, "shortest_distances_of_other_pairs_Å": {"Al–Al": 2.93}, "lowest_mixture_of_other_formulas": [{"formula": "Al3B28", "space_group": "P1", "share_of_atoms": 0.667, "formation_energy_eV_per_atom": -0.039, "structure_is_by_analogy": true}, {"formula": "B", "share_of_atoms": 0.237}, {"formula": "ZrB2", "space_group": "P6/mmm", "share_of_atoms": 0.097, "formation_energy_eV_per_atom": -1.063, "structure_is_from": "the Materials Project"}], "energy_above_that_mixture_meV_per_atom": 3}, "structure": {"cell": {"a": 7.171, "b": 7.207, "c": 10.963, "alpha": 101.21, "beta": 103.1, "gamma": 111.62}, "sites": [["Zr", "1a", 0.0808, -0.0069, 0.0846], ["Zr", "1a", 0.1463, 0.8102, 0.3342], ["Al", "1a", 0.0896, 0.4244, 0.6654], ["Al", "1a", 0.3144, 0.3942, 0.9145], ["Al", "1a", 0.5858, 0.4024, 0.1809], ["Al", "1a", 0.5705, 0.0499, 0.53], ["B", "1a", 0.0376, 0.3658, 0.0088], ["B", "1a", 0.0417, 0.6223, 0.0331], ["B", "1a", 0.0412, 0.4832, 0.8796], ["B", "1a", 0.1068, 0.3174, 0.465], ["B", "1a", 0.1168, 0.1773, 0.3165], ["B", "1a", 0.1197, 0.44, 0.3414], ["B", "1a", 0.1903, 0.7659, 0.5927], ["B", "1a", 0.1913, 0.0069, 0.569], ["B", "1a", 0.1984, 0.7802, 0.7609], ["B", "1a", 0.2027, 0.1592, 0.7178], ["B", "1a", 0.206, 0.0261, 0.8385], ["B", "1a", 0.2732, 0.1816, 0.4752], ["B", "1a", 0.2742, 0.5988, 0.5081], ["B", "1a", 0.277, 0.3715, 0.0976], ["B", "1a", 0.2864, 0.6344, 0.8489], ["B", "1a", 0.289, 0.3653, 0.261], ["B", "1a", 0.3088, 0.7981, 0.1265], ["B", "1a", 0.3528, 0.0046, 0.7244], ["B", "1a", 0.3701, 0.4371, 0.589], ["B", "1a", 0.3743, 0.1757, 0.0003], ["B", "1a", 0.383, 0.2052, 0.3432], ["B", "1a", 0.3858, 0.6234, 0.3765], ["B", "1a", 0.386, 0.4357, 0.7493], ["B", "1a", 0.4542, 0.7773, 0.0071], ["B", "1a", 0.4554, 0.6442, 0.1292], ["B", "1a", 0.461, 0.0253, 0.0897], ["B", "1a", 0.4683, 0.0375, 0.259], ["B", "1a", 0.4692, 0.7966, 0.2839], ["B", "1a", 0.5421, 0.3744, 0.511], ["B", "1a", 0.5406, 0.6285, 0.5357], ["B", "1a", 0.5513, 0.4893, 0.3838], ["B", "1a", 0.6152, 0.1751, 0.8153], ["B", "1a", 0.6176, 0.3189, 0.9697], ["B", "1a", 0.6203, 0.4381, 0.8404], ["B", "1a", 0.6965, 0.0072, 0.0654], ["B", "1a", 0.6963, 0.7705, 0.0909], ["B", "1a", 0.7027, 0.7789, 0.2612], ["B", "1a", 0.7109, 0.1659, 0.2222], ["B", "1a", 0.7154, 0.0312, 0.3404], ["B", "1a", 0.7774, 0.1769, 0.9745], ["B", "1a", 0.7747, 0.3733, 0.5987], ["B", "1a", 0.7801, 0.6008, 0.0076], ["B", "1a", 0.7862, 0.3628, 0.7599], ["B", "1a", 0.7902, 0.6291, 0.3518], ["B", "1a", 0.7999, 0.8, 0.6281], ["B", "1a", 0.85, 0.0059, 0.224], ["B", "1a", 0.8727, 0.4403, 0.0919], ["B", "1a", 0.8721, 0.1762, 0.5005], ["B", "1a", 0.8787, 0.2025, 0.8418], ["B", "1a", 0.8841, 0.628, 0.8765], ["B", "1a", 0.8859, 0.4363, 0.2552], ["B", "1a", 0.9446, 0.644, 0.6309], ["B", "1a", 0.9472, 0.7788, 0.5126], ["B", "1a", 0.953, 0.0262, 0.5925], ["B", "1a", 0.9599, 0.0359, 0.759], ["B", "1a", 0.9616, 0.8015, 0.7865]], "relaxed_in": "r²SCAN", "before_relaxation": {"source": "a guess, made by putting other elements into another crystal's structure, and relaxing or resizing it with learned potentials", "space_group": "P1", "cell": {"a": 7.196, "b": 7.2, "c": 10.934, "alpha": 100.9, "beta": 102.95, "gamma": 111.66}, "sites": [["Zr", "1a", 0, 0, 0], ["Zr", "1a", 0.1654, 0.8087, 0.3573], ["Al", "1a", 0.0954, 0.4312, 0.6613], ["Al", "1a", 0.3414, 0.4157, 0.9247], ["Al", "1a", 0.5797, 0.3909, 0.1893], ["Al", "1a", 0.6178, 0.0445, 0.5701], ["B", "1a", 0.0366, 0.3695, 0.0127], ["B", "1a", 0.0438, 0.6303, 0.0354], ["B", "1a", 0.0454, 0.4816, 0.8806], ["B", "1a", 0.109, 0.3178, 0.4653], ["B", "1a", 0.1152, 0.1748, 0.3141], ["B", "1a", 0.1185, 0.4352, 0.3384], ["B", "1a", 0.1883, 0.7689, 0.5887], ["B", "1a", 0.1894, 0.0122, 0.5703], ["B", "1a", 0.1994, 0.778, 0.7566], ["B", "1a", 0.204, 0.1638, 0.7216], ["B", "1a", 0.2084, 0.0236, 0.8394], ["B", "1a", 0.2725, 0.1851, 0.4762], ["B", "1a", 0.2728, 0.5989, 0.5036], ["B", "1a", 0.2756, 0.3696, 0.1004], ["B", "1a", 0.2855, 0.6362, 0.8482], ["B", "1a", 0.2897, 0.3605, 0.2606], ["B", "1a", 0.3058, 0.7997, 0.1268], ["B", "1a", 0.3528, 0.0054, 0.7247], ["B", "1a", 0.3701, 0.4396, 0.5883], ["B", "1a", 0.3731, 0.1749, 0.0029], ["B", "1a", 0.3806, 0.2002, 0.3452], ["B", "1a", 0.3858, 0.619, 0.3733], ["B", "1a", 0.3868, 0.437, 0.749], ["B", "1a", 0.4495, 0.7795, 0.0088], ["B", "1a", 0.4561, 0.6441, 0.1281], ["B", "1a", 0.4581, 0.0273, 0.0927], ["B", "1a", 0.4654, 0.0336, 0.2621], ["B", "1a", 0.4698, 0.7949, 0.2814], ["B", "1a", 0.5414, 0.3681, 0.5112], ["B", "1a", 0.5415, 0.6266, 0.5349], ["B", "1a", 0.5506, 0.4857, 0.3845], ["B", "1a", 0.6135, 0.1768, 0.814], ["B", "1a", 0.6147, 0.3233, 0.9694], ["B", "1a", 0.6199, 0.4363, 0.8389], ["B", "1a", 0.6903, 0.0089, 0.0677], ["B", "1a", 0.6991, 0.7753, 0.0893], ["B", "1a", 0.705, 0.778, 0.2586], ["B", "1a", 0.7098, 0.165, 0.2245], ["B", "1a", 0.7115, 0.0284, 0.3418], ["B", "1a", 0.771, 0.1822, 0.9766], ["B", "1a", 0.778, 0.3724, 0.596], ["B", "1a", 0.7822, 0.6076, 0.0061], ["B", "1a", 0.7889, 0.3616, 0.7597], ["B", "1a", 0.794, 0.6314, 0.3508], ["B", "1a", 0.7991, 0.7985, 0.6247], ["B", "1a", 0.8543, 0.008, 0.2238], ["B", "1a", 0.8693, 0.4471, 0.0929], ["B", "1a", 0.874, 0.1813, 0.5], ["B", "1a", 0.879, 0.1996, 0.8474], ["B", "1a", 0.8848, 0.6213, 0.8745], ["B", "1a", 0.8873, 0.4414, 0.2558], ["B", "1a", 0.9449, 0.642, 0.6294], ["B", "1a", 0.9453, 0.7798, 0.5119], ["B", "1a", 0.953, 0.0293, 0.5947], ["B", "1a", 0.9614, 0.032, 0.7637], ["B", "1a", 0.9622, 0.7944, 0.7824]]}}, "notes_on_the_results": {"notes": ["The crystal's relaxation moved far from the starting structure.", "No lower state came from starting with parallel or opposed spins. The first, coarse run had moments, which died in the relaxation.", "Whether the band gap is direct is left open, since the calculated cell is nearly 2 copies of a smaller one, whose bands it folds together."]}, "run_times": {"relaxation_and_ground_state": ["The learned potential PET-MAD, first guess at the structure, which DFT may not use (62 atoms): 16 s on 4 vCPUs (Intel Xeon).", "r²SCAN single point, 17 runs: from 12 s (62 atoms, 48 k-points, light settings) to 69 s (124 atoms, 24 k-points, spin-polarised, light settings) on 16 vCPUs (AMD EPYC), summing to 11 min.", "r²SCAN relaxation, 2 runs (62 atoms, 100 k-points, spin-polarised, 12 steps): 4.7 to 5.3 min each on 16 vCPUs (AMD EPYC).", "r²SCAN single point with band energies, 3 runs (62 atoms, 60 k-points): from 30 s (bands at 30 k-points) to 51 s (bands at 190 k-points) on 16 vCPUs (AMD EPYC), summing to 2.0 min.", "Together these used 6.1 vCPU-hours."]}}